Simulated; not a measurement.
{"formula": "Li2YPO", "space_group": "P4/mmm", "property": "electric field gradients and quadrupole couplings", "method": {"name": "r²SCAN", "program": "dft", "known_error": "In our tests on 74 crystals, 83 quadrupole couplings of various elements lay typically 10% from the measured ones, and within 25% four times in five, though small ones can be far off."}, "notes": ["The gradients are for atoms at rest. Vzz is the tensor's principal value of largest size. A coupling is the size of eQVzz/h, for the isotope's tabulated quadrupole moment Q (Stone, IAEA, INDC(NDS)-0833, 2021)."], "caution": "The crystal's structure or ground state is in some doubt; see the notes after the results.", "values": {"sites": {"Li": {"Vzz_1e21_V_per_m2": -0.35, "asymmetry": 0.17, "Vzz_axis": "at right angles to c (towards a neighbouring O)", "isotope": "7Li", "quadrupole_coupling_size_MHz": 0.336, "highest_NQR_line_MHz": 0.169}, "Y": {"Vzz_1e21_V_per_m2": -8.16, "asymmetry": 0.0}, "P": {"Vzz_1e21_V_per_m2": 1.66, "asymmetry": 0.0}, "O": {"Vzz_1e21_V_per_m2": -1.49, "asymmetry": 0.0, "isotope": "17O", "quadrupole_coupling_size_MHz": 0.921, "highest_NQR_line_MHz": 0.276}}}, "structure": {"cell": {"a": 4.001, "c": 4.57}, "sites": [["Li", "2e", 0, 0.5, 0.5], ["Y", "1a", 0, 0, 0], ["P", "1c", 0.5, 0.5, 0], ["O", "1b", 0, 0, 0.5]], "relaxed_in": "r²SCAN", "starting_structure": "a calculated one from the Alexandria database"}, "ground_state": {"method": "r²SCAN", "program": "dft", "energy_above_hull_meV_per_atom": 30, "magnetic_order": "none"}, "notes_on_the_results": {"notes": ["The remaining notes are on the crystal's structure and ground state.", "In r²SCAN, a gap as narrow as this crystal's is often half the real one, or less."]}, "run_times": {"this_property": ["r²SCAN single point with electric field gradients (5 atoms, 490 k-points): 5 s on 4 vCPUs (Intel Xeon)."]}}